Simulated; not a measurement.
{"formula": "BeCl2", "space_group": "Ibam", "property": "relaxed structure and ground state", "method": {"name": "revPBE", "program": "dft", "in_general": "The crystal is relaxed with density functional theory in a plane-wave PAW code, using revPBE, a GGA functional, with spin. DFT starts from a learned potential's guess (PET-MAD or PET-OMat) where that lies near the starting structure, and from the starting structure too where the guess goes far. A few collinear magnetic orders are tried wherever a moment survives, and the relaxation keeps the starting symmetry unless such an order lowers it. All this is at 0 K, for perfectly ordered crystals, without zero-point energy, spin–orbit coupling, a Hubbard U or long-range dispersion forces."}, "caution": "Some of these results are doubtful; see the notes after them.", "values": {"volume_Å3_per_atom": 40.98, "density_g_per_cm3": 1.08, "formation_energy_eV_per_atom": -1.434, "band_gap_eV": 6.24, "least_direct_gap_eV": 6.25, "magnetic_order": "none"}, "structure": {"cell": {"a": 7.216, "b": 12.853, "c": 5.302}, "sites": [["Be", "4a", 0, 0, 0.25], ["Cl", "8j", 0.1532, 0.086, 0]], "relaxed_in": "revPBE", "starting_structure": "a measured one from the Crystallography Open Database", "before_relaxation": {"space_group": "Ibam", "cell": {"a": 5.285, "b": 9.807, "c": 5.227}, "sites": [["Be", "4a", 0, 0, 0.25], ["Cl", "8j", 0.207, 0.1117, 0]]}}, "measured": ["Measured at an unlisted temperature: a = 5.285 Å, b = 9.807 Å and c = 5.227 Å (Zhurnal Neorganicheskoi Khimii 45, 1619, 2000; COD 1526848). The relaxed volume is 81.5% larger. In the measured cell, the relaxed fractional coordinates put every atom within 0.38 Å of its measured place."], "notes_on_the_results": {"notes": ["Relaxed BeCl₂: space group Ibam, 6 atoms in the primitive cell, 40.98 Å³ per atom, 1.08 g/cm³", "Neighbours: Be has 4 Cl at 2.05 Å [BeCl₄ tetrahedron, angles 99 to 115°]. Cl has 2 Be at 2.05 Å (81° apart). The shortest Be–Be distance is 2.65 Å.", "The strongest bonds, judged by their lengths, form chains, and the shortest contact between those is Cl–Cl at 5.17 Å.", "DFT ends in this structure from a learned potential's guess, which lay near the starting structure.", "Formation energy: −1.434 eV per atom, from hcp Be (space group P6_3/mmc) and Cl₂ molecules.", "Magnetism: no moments survive from a start with parallel spins.", "Band gap (revPBE): 6.24 eV, indirect, from the zone-boundary point k = (0.5, 0.5, 0) to Γ. The least direct gap is 6.25 eV, at Γ. Here k is in the reciprocal axes of the conventional cell."], "on_the_method": {"caveats": ["Its layers, chains or molecules are all but unbound in this functional, so its volume probably depends on where the relaxation stopped."]}}, "run_times": {"this_calculation": ["revPBE single point (6 atoms, 72 k-points, spin-polarised): 8 s on 4 vCPUs (Intel Xeon).", "revPBE relaxation, 3 runs (6 atoms): from 5 s (48 k-points, 2 steps) to 20 s (72 k-points, 17 steps) on 4 vCPUs (AMD EPYC), summing to 31 s.", "revPBE single point with band energies, 2 runs (6 atoms, 48 k-points): 5 s (bands at 11 k-points) and 8 s (bands at 63 k-points) on 4 vCPUs (AMD EPYC).", "Together these used 3.5 vCPU-minutes."]}}